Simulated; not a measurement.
{"formula": "AgVTeO5", "space_group": "P2_1/c", "property": "orbital make-up of the electronic states", "method": {"name": "r²SCAN, with Löwdin's projections of the states", "program": "our DFT code", "known_error": "In our tests on 61 crystals, our DFT code and VASP agreed within 0.05 eV on a centre and 1 point on a share nine times in ten, but another choice of orbitals often changes a share by 10 to 60% of itself, and typically moves a centre by 0.1 eV, or by 0.3 for an early metal's d and 0.7 for a metal's p."}, "notes": ["Our DFT code projects the states on free atoms' orbitals, made orthogonal by Löwdin's method, and our own script averages over energy, so counts and shares are approximate.", "A shell's centre is the mean energy of the middle 80% of its filled states, over all its element's atoms, and its marks are the means around their 10% and 90% points. Its count includes its share of the bonds, so a formally empty shell has one too.", "What a shell has below the lowest energy that is counted, as in the 2s bands of N, O and F, is left out, so its count can be short.", "Energies are from the valence-band top, and states are counted down to −12 eV, or −17 for Te 5s. A shell may have gaps between its marks, so its centre is a mean and needn't be a level. Weight in a distant band can pull a mark far out, and the centre too.", "The shares of the highest filled and the lowest empty state are means over any states that are degenerate with them. Those within 0.3 eV can differ, since a flatter band nearby can outweigh that state.", "The rest of the states lies in shells that aren't named, such as most elements' outer s, or in no orbital, as between the atoms. Most metals' empty p shells aren't projected on, so their neighbours' counts and shares take in part of that weight.", "These states are calculated without spin–orbit coupling, which would split Te 5p.", "The remaining notes are on the crystal's structure and ground state.", "r²SCAN puts Cu's and Ag's filled d levels too high, so such a compound's gap is typically 0.8 to 1.5 eV too narrow, and can close."], "values": {"filled_shells": {"Ag 4d": {"electrons_per_atom": 9.9, "centre_eV": -1.13, "lower_mark_eV": -3.1, "upper_mark_eV": -0.3}, "V 3d": {"electrons_per_atom": 3.0, "centre_eV": -3.81, "lower_mark_eV": -5.5, "upper_mark_eV": -1.3}, "Te 5s": {"electrons_per_atom": 1.4, "centre_eV": -8.67, "lower_mark_eV": -11.3, "upper_mark_eV": -1.3}, "Te 5p": {"electrons_per_atom": 1.8, "centre_eV": -4.99, "lower_mark_eV": -6.5, "upper_mark_eV": -1.4}, "O 2p": {"electrons_per_atom": 4.9, "centre_eV": -3.23, "lower_mark_eV": -5.8, "upper_mark_eV": -1.1}}, "shares_within_0.3_eV_of_the_valence_band_top_percent": {"Ag 4d": 65, "O 2p": 25, "V 3d": 6, "Te 5p": 1, "the rest": 3}, "shares_within_0.3_eV_of_the_conduction_band_bottom_percent": {"V 3d": 61, "O 2p": 20, "Te 5p": 9, "Ag 4d": 1, "the rest": 8}, "shares_of_the_highest_filled_state_percent": {"Ag 4d": 55, "O 2p": 36, "V 3d": 3, "Te 5p": 2, "Te 5s": 1, "the rest": 2}, "shares_of_the_lowest_empty_state_percent": {"V 3d": 62, "O 2p": 18, "Te 5p": 13, "Ag 4d": 1, "the rest": 6}}, "structure": {"cell": {"a": 5.73, "b": 11.64, "c": 6.83, "beta": 102.21}, "sites": [["Ag", "4e", 0.1982, 0.2181, 0.1971], ["V", "4e", 0.3199, 0.6221, 0.5854], ["Te", "4e", 0.2436, 0.5602, 0.101], ["O", "4e", 0.1246, 0.0895, 0.5164], ["O", "4e", 0.1367, 0.7113, 0.6685], ["O", "4e", 0.1601, 0.5503, 0.3593], ["O", "4e", 0.4363, 0.5216, 0.7762], ["O", "4e", 0.4605, 0.1963, 0.9761]], "relaxed_in": "r²SCAN", "starting_structure": "a calculated one from the Materials Project"}, "ground_state": {"method": "r²SCAN", "program": "our DFT code", "energy_above_hull_meV_per_atom": 0, "magnetic_order": "none"}, "run_times": {"this_property": ["Our DFT code, r²SCAN single point with density of states (32 atoms, 60 k-points, 450-point k-mesh for the density of states): 78 s on 16 vCPUs (AMD EPYC)."]}}